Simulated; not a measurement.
{"formula": "La2YZn2Ga2", "space_group": "R-3m", "property": "Bader charges", "method": {"name": "r²SCAN, with Bader's analysis of the density", "program": "our DFT code", "known_error": "In our tests on over 100 crystals, our DFT code's and VASP's mean charges of an element differed by 0.01 e in the median, and by about 0.3 e at most, in perchlorates, where our DFT code's match a calculation with all the electrons."}, "notes": ["A Bader charge is not an oxidation state: in a salt it's usually smaller, and in an alloy it also counts how the atoms share the space.", "Our own script averages the atoms' charges, and gives any maximum of the density on a bond between two like atoms of a non-metal or metalloid to those atoms.", "Electrons between the atoms, as in an electride, count as an atom's unless the density has a maximum there."], "values": {"mean_charges_e": {"La": 0.76, "Y": 1.63, "Zn": -0.6, "Ga": -0.98}, "mean_basin_volumes_Å3": {"La": 26.4, "Y": 16.9, "Zn": 20.4, "Ga": 23.7}}, "structure": {"cell": {"a": 4.39, "c": 28.409}, "sites": [["La", "6c", 0, 0, 0.1346], ["Y", "3a", 0, 0, 0], ["Zn", "6c", 0, 0, 0.3984], ["Ga", "6c", 0, 0, 0.267]], "relaxed_in": "r²SCAN", "starting_structure": "a calculated one from the Alexandria database"}, "ground_state": {"method": "r²SCAN", "program": "our DFT code", "energy_above_hull_meV_per_atom": 92, "magnetic_order": "none"}, "run_times": {"this_property": ["Our DFT code, r²SCAN single point with Bader charges (7 atoms, 722 k-points): 85 s on 4 vCPUs (Intel Xeon)."]}}